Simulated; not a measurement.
{"formula": "RbKSe2", "space_group": "P-62m", "property": "refractive index and optical absorption", "method": {"name": "r²SCAN+rVV10 by independent particles, moved to HSE06's gap, without excitons, local fields, phonons or spin–orbit coupling", "program": "dft", "known_error": "In our tests on 54 crystals with direct gaps over 1.2 eV, it missed the refractive index measured below the gap by 3% on average, while Abbe numbers were about a quarter too high, and absorption near the edge was often only half the measured."}, "notes": ["Local fields, which are strong in a molecule or a molecular ion, would lower the index most along its bonds, and can halve the birefringence.", "The onsets share the error of HSE06's gap. In our tests on 150 semiconductors to which it gave 1 to 4 eV, HSE06 missed the measured gap by 0.3 eV on average, and was up to about 1 eV too narrow in ionic ones."], "caution": "Some of these results are doubtful; see the notes after them.", "structure": {"cell": {"a": 9.135, "c": 5.992}, "sites": [["Rb", "3f", 0.3149, 0, 0], ["K", "3g", 0.6517, 0, 0.5], ["Se", "2e", 0, 0, 0.3003], ["Se", "4h", "1/3", "2/3", 0.2031]], "relaxed_in": "r²SCAN+rVV10", "starting_structure": "a calculated one from the Open Quantum Materials Database"}, "values": {"refractive_index_at_long_wavelengths": 1.91, "electronic_permittivity": 3.63, "refractive_index_at_589_nm": 1.99, "refractive_index_at_589_nm_by_polarisation": {"across c": 1.83, "along c": 2.29}, "birefringence_at_long_wavelengths": 0.384, "birefringence_at_589_nm": 0.459, "abbe_number": null, "onset_of_direct_absorption_at_1_per_μm_eV": 3.98, "onset_above_band_gap_eV": 2.27, "onset_of_direct_absorption_at_10_per_μm_eV": 4.33, "direct_absorption_at_589_nm_per_μm": 0, "efficiency_of_an_ideal_solar_cell_0.5_μm_thick_by_direct_absorption_percent": 4.9}, "ground_state": {"method": "r²SCAN+rVV10", "program": "dft", "energy_above_hull_meV_per_atom": 22, "magnetic_order": "none"}, "notes_on_the_results": {"notes": ["Every transition is moved up by 0.70 eV, which makes the least direct gap 2.24 eV, as in HSE06. The band gap in HSE06 is 1.71 eV, and without phonons nothing is absorbed between the two.", "The transition across r²SCAN+rVV10's least direct gap, at A, is weak: its Kane energy 2|p|²/m is 0.09 eV, as a mean over polarisations (0.13 across c and 0.00 along c). That is summed over the 4 transitions within about 0.03 eV of the lowest. The first transition at that point whose mean Kane energy is 1 eV or more lies 2.08 eV higher.", "Direct absorption that is under 1 per μm, but can still matter in a thick piece, begins at the least direct gap of 2.24 eV.", "Some polarisation reaches 1 per μm at 2.62 eV, and each has done so by 3.83 eV. But they don't all reach it at once until 4.04 eV. By axis, it is first reached at 2.62 eV across c and 3.82 eV along c.", "Up to 9 eV, the mean ε₂, smoothed by 0.1 eV, has peaks of 5.5 at 4.6 eV and 6.1 at 7.0 eV.", "The mean index rises by 0.0640 from 656 to 486 nm, for an Abbe number of 15.5, which doesn't count, since the crystal absorbs at or near those wavelengths.", "Sunlight (AM1.5G) offers 22.2 mA/cm² above the band gap of 1.71 eV, of which a film 500 nm thick on a mirror, with no reflection at its front, absorbs 3.9 by direct transitions. With only the radiative loss of a perfect absorber with that gap, a film's efficiency would be 4.9%. With so indirect a gap a real film also absorbs with a phonon's help, as silicon does, and could be far more efficient.", "Spin–orbit coupling, which is left out, narrows the least direct gap by 0.11 eV, and may move the onsets by as much.", "The remaining notes are on the crystal's structure and ground state.", "Another structure of this formula, one from OQMD in space group P-62m too but with its atoms arranged differently, lies 15 meV per atom below the crystal.", "At its size, the gap in r²SCAN+rVV10 is typically 20 to 40% too narrow, by our tests, and can be under half the real one."]}, "run_times": {"this_property": ["HSE06 single point with band energies (12 atoms, 45 k-points, bands at 4 k-points): 81 s on 16 vCPUs (Intel Xeon).", "r²SCAN+rVV10 single point with independent-particle optics (12 atoms, 45 k-points, 149 bands, k·p interpolation between the k-points): 67 s on 4 vCPUs (Intel Xeon).", "r²SCAN+rVV10 single point with independent-particle optics (12 atoms, 45 k-points, 1 k-point for the optics, 25 empty bands): 32 s on 4 vCPUs (Intel Xeon).", "Together these used 28 vCPU-minutes."]}}